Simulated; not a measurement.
{"formula": "TlLaP2S6", "space_group": "P2_1/c", "property": "effective masses", "method": {"name": "r²SCAN+rVV10 without spin–orbit coupling or phonons, as the bare bands' conductivity masses, averaged over each edge's carriers at 300 K", "program": "The DFT code and BoltzTraP2 26.3.1"}, "notes": ["A carrier's mass is the harmonic mean over directions.", "The distance to the next band is the least at one k-point, among the states within 0.1 eV of the edge.", "Spin–orbit coupling on its heavy atoms can change the masses markedly.", "Coordinates of k are in the reciprocal axes of the conventional cell.", "The remaining notes are on the crystal's structure and ground state.", "The gap in r²SCAN+rVV10 is typically 20 to 30% too narrow, by our tests."], "caution": "Some of these results are doubtful; see the notes after them.", "structure": {"cell": {"a": 11.961, "b": 7.489, "c": 11.422, "beta": 109.94}, "sites": [["Tl", "4e", 0.1295, 0.0934, 0.3757], ["La", "4e", 0.3501, 0.6069, 0.5966], ["P", "4e", 0.2074, 0.6209, 0.2672], ["P", "4e", 0.3247, 0.1022, 0.7533], ["S", "4e", 0.1124, 0.5263, 0.3677], ["S", "4e", 0.1258, 0.7065, 0.0916], ["S", "4e", 0.2174, 0.2121, 0.1426], ["S", "4e", 0.3266, 0.692, 0.8621], ["S", "4e", 0.4077, 0.1887, 0.9306], ["S", "4e", 0.4426, 0.5132, 0.1823]], "relaxed_in": "r²SCAN+rVV10", "starting_structure": "a calculated one from the Materials Project"}, "values": {"electron_mass_mₑ": 3.8, "electron_masses_by_direction_mₑ": {"at 13° from a": 2.4, "along b": 4.3, "at 13° from the normal to the ab plane": 7.2}, "electron_density_of_states_mass_mₑ": 4.1, "effective_density_of_conduction_states_at_300_K_per_cm3": 2.1e+20, "conduction_bottom_at": "Γ", "distance_to_the_next_conduction_band_eV": 0.0, "hole_mass_mₑ": 2.5, "hole_masses_by_direction_mₑ": {"at 2° from a": 1.8, "along b": 2.8, "at 2° from the normal to the ab plane": 3.4}, "hole_density_of_states_mass_mₑ": 4.1, "effective_density_of_valence_states_at_300_K_per_cm3": 2e+20, "valence_top_at": "near k = (0.51, 0.25, −0.04)", "distance_to_the_next_valence_band_eV": 0.0}, "ground_state": {"method": "r²SCAN+rVV10", "program": "dft", "energy_above_hull_meV_per_atom": 0, "magnetic_order": "none"}, "notes_on_the_results": {"on_the_method": {"known_error": "We have no test on bands as narrow as its electrons', whose masses depend strongly on the functional, and whose real carriers often hop as small polarons, while in our tests the holes' masses of nine semiconductors were 13% off HSE06's."}}, "run_times": {"this_property": ["r²SCAN+rVV10 single point with band energies, 7 runs (40 atoms, 12 k-points): from 10 s (bands at 1 k-point) to 1.9 min (bands at 320 k-points) on 16 vCPUs (AMD EPYC), summing to 8.0 min.", "BoltzTraP2, band interpolation and Boltzmann transport (40 atoms, 32 bands, 520 irreducible k-points): 19 s on 4 vCPUs (AMD EPYC).", "Together these used 2.1 vCPU-hours."]}}